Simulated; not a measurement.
{"material": "amorphous SiO₂/largely crystalline HfO₂ with an oxide layer of 75% Mg and 25% La", "family": "dipole layers between amorphous silica and largely crystalline hafnia", "design": {"dopant": "La", "codopant": "Mg", "share": 75}, "added_cations_1e14_per_cm2": {"La": 1.81, "Mg": 5.44}, "method": "Learned potentials made this structure. NEP89 quenched the two films, and PET-MAD relaxed them, and then, with every mass set to 25 u, melted the middle of the stack at 5000 K, held it at 3200 K for 4.5 ps, cooled it to 1400 K in 9 ps and then to 100 K, and relaxed it. r²SCAN at 500 eV (PAW, Γ point, dipole correction) then relaxed it for up to 12 steps, towards 0.12 eV/Å. Atoms tagged 0 stayed where the potentials put them, and those tagged 2 moved as one body. The undoped stacks' and crystalline oxides' values were calculated beforehand in the DFT code, with the same PAW files. A threshold shift is the vacuum step of a blank, which is the same stack with a layer of HfO₂, less this stack's.", "check_against_measurements": "This method missed its check: for six elements, differences between mean shifts were 0.32 V off, where 0.25 was allowed and predicting no change gives 0.44. That supports a large change's direction, and not its size. The other quantities are unchecked.", "limits": "There is no silicon channel, gate metal or fixed charge, and the layer was put at the interface by hand. The potentials have no explicit long-range electrostatics. PET-MAD's energies favour large dipoles more than r²SCAN's do, so it probably exaggerates differences between layers. The slab's free faces can set its gap. The melt's height is fixed by an assumed volume for each oxide, which the added thickness mostly repeats.", "note": "This is one small glass. Its step scatters from glass to glass by 0.6 to 1.2 V, depending on the layer, so only the mean of many is a prediction. A state's shares are as the DFT code divides it among the atoms, and another division would give other shares.", "zero_of_the_shifts": "The blank only adds HfO₂ to HfO₂, which should shift nothing, yet its vacuum step lies 0.26 ± 0.05 V from that of the stack with no layer, for an unknown cause. So the zero of these shifts is unsure by about that much, and those from the blank were mostly more negative than the measured ones.", "threshold_shift_of_all_cells_V": {"mean": -0.414, "standard_error": 0.083, "cells": 127, "mean_from_the_stack_with_no_layer": -0.152}, "r2SCAN": {"vacuum_step_hafnia_less_silica_eV": -0.862, "slab_gap_eV": 4.175, "highest_filled_state_shares": {"Si": 0.03, "O": 0.94, "Hf": 0.01, "La": 0.01, "Mg": 0.01}, "lowest_empty_state_shares": {"Si": 0.0, "O": 0.45, "Hf": 0.54, "La": 0.0, "Mg": 0.0}, "threshold_shift_V": -0.385, "largest_force_left_eV_per_angstrom": 0.079, "dopants": {"La": {"effective_coordination_number": 3.92, "oxygen_bond_angstrom": 2.368, "share_of_its_oxygens_on_Si": 0.56, "share_of_its_oxygens_on_Hf": 0.56}, "Mg": {"effective_coordination_number": 4.37, "oxygen_bond_angstrom": 2.031, "share_of_its_oxygens_on_Si": 0.68, "share_of_its_oxygens_on_Hf": 0.5}}, "Si_O_Si_bridges": 38, "oxygens_on_one_Si": 20, "O_O_bonds": 0}, "structure_from_the_learned_potentials": {"cell_angstrom": [10.5, 10.5, 28.0], "elements": "Si O O O O O O Si O Si O O Si O Si Si O O O O O O O Si O Si Si Si O Si O O Si O Si O O O Si Si O O O O O O Si Si O O O O O O Si Si O O O O O Si Si O O O O Si O Si O Si Hf O O Hf O O Hf Hf Hf O O Hf O O Hf O O O O O O Hf Hf O O Hf O O O O O O O O Hf O O Hf O O Hf Hf O O Hf O O O O O O Hf O Hf O O O Hf O O O Hf Hf Hf Hf O O O O O Hf Hf La O Mg O O O O O O Mg Mg Mg O La O Mg Mg", "tags": "11101010101011101001100101010110001111101001011000011100110100110100000121111222111222112121221211121112111222122122121122212111121221212121222211111111111111111", "positions_angstrom": [[8.312, 3.319, 11.466], [3.726, 9.951, 9.93], [0.62, 3.441, 14.709], [4.388, 4.452, 5.997], [1.434, 8.055, 16.639], [7.135, 4.186, 5.93], [1.766, 0.052, 15.582], [8.097, 5.47, 6.306], [7.48, 2.083, 11.897], [2.338, 1.19, 5.742], [5.889, 1.185, 9.719], [5.652, 2.505, 7.375], [5.583, 7.467, 9.579], [6.718, 6.278, 9.996], [1.276, 4.868, 15.13], [0.326, 8.301, 8.366], [9.125, 0.861, 9.644], [5.387, 7.601, 7.975], [7.51, 8.94, 6.908], [6.007, 2.449, 14.237], [7.313, 7.376, 12.59], [2.685, 3.723, 7.709], [7.8, 0.941, 7.499], [10.38, 1.672, 10.344], [9.202, 10.196, 5.353], [6.738, 3.317, 15.333], [0.176, 9.542, 5.684], [3.016, 8.521, 10.289], [9.549, 5.746, 5.605], [4.356, 0.903, 10.334], [6.057, 9.589, 13.029], [5.148, 8.707, 5.713], [6.307, 1.23, 8.146], [0.181, 9.492, 7.298], [1.599, 8.943, 15.215], [8.207, 6.421, 15.095], [9.674, 8.651, 9.499], [6.196, 8.679, 10.474], [7.336, 5.067, 9.032], [5.132, 10.328, 5.969], [8.18, 4.603, 12.449], [1.743, 5.409, 5.769], [5.978, 4.854, 8.211], [4.038, 7.251, 9.975], [0.517, 6.892, 7.576], [3.428, 2.01, 9.545], [6.706, 6.197, 15.658], [0.481, 6.482, 6.002], [0.49, 7.967, 5.217], [2.345, 2.781, 5.284], [3.814, 0.568, 5.424], [8.347, 9.63, 11.593], [1.696, 8.38, 9.317], [0.054, 8.84, 14.738], [2.765, 4.144, 6.139], [6.256, 7.944, 6.644], [7.821, 3.896, 9.989], [4.323, 1.07, 11.965], [8.501, 5.274, 7.881], [0.31, 0.241, 11.127], [6.557, 0.323, 5.306], [7.849, 10.387, 6.237], [6.994, 8.75, 11.924], [2.94, 8.424, 11.903], [1.267, 0.123, 5.112], [0.906, 2.379, 9.329], [5.297, 0.058, 7.595], [2.272, 2.344, 8.455], [1.971, 1.234, 7.325], [5.749, 4.013, 6.82], [7.004, 6.656, 6.026], [9.451, 9.966, 10.467], [10.008, 2.205, 22.453], [4.775, 3.795, 18.872], [7.319, 3.938, 19.202], [9.788, 7.418, 16.083], [9.679, 5.624, 17.269], [3.61, 3.954, 22.879], [2.167, 7.453, 21.358], [4.758, 5.702, 22.446], [0.637, 5.531, 18.72], [4.573, 0.994, 18.339], [4.675, 7.495, 18.961], [10.006, 5.704, 22.461], [6.008, 5.703, 20.861], [6.05, 0.452, 22.827], [0.427, 1.894, 18.735], [10.013, 10.477, 18.481], [8.858, 7.456, 22.888], [8.335, 8.794, 16.396], [8.861, 0.461, 22.888], [1.842, 0.433, 19.342], [8.859, 3.953, 22.883], [4.756, 9.2, 22.451], [1.131, 9.147, 18.641], [0.757, 9.198, 20.876], [8.358, 3.573, 15.29], [8.574, 3.978, 17.553], [2.634, 5.212, 14.309], [0.801, 3.956, 22.826], [7.324, 7.632, 19.266], [4.688, 5.413, 12.538], [2.048, 4.13, 19.218], [3.285, 9.201, 21.064], [1.621, 5.0, 16.785], [6.257, 9.481, 17.407], [3.222, 3.848, 17.514], [8.537, 2.206, 21.064], [0.801, 0.454, 22.826], [7.423, 7.455, 21.354], [7.816, 0.387, 14.731], [3.609, 7.452, 22.878], [10.008, 9.204, 22.463], [5.649, 5.747, 18.739], [8.536, 9.207, 21.077], [3.282, 5.703, 21.062], [8.256, 9.176, 18.379], [0.764, 2.203, 20.87], [6.964, 5.682, 17.21], [7.183, 0.436, 19.254], [0.756, 5.707, 20.874], [3.288, 2.202, 21.069], [6.05, 3.959, 22.826], [6.083, 2.219, 18.774], [3.61, 0.451, 22.882], [5.048, 9.437, 18.918], [10.02, 3.839, 19.023], [1.883, 7.272, 19.174], [6.682, 2.813, 16.904], [7.424, 0.456, 21.36], [0.192, 6.018, 14.758], [8.535, 5.706, 21.073], [6.049, 7.449, 22.822], [6.512, 9.462, 15.36], [7.421, 3.956, 21.354], [3.425, 0.77, 16.585], [4.756, 2.203, 22.458], [9.948, 7.938, 18.251], [6.01, 2.209, 20.876], [1.879, 2.117, 17.408], [0.8, 7.455, 22.836], [6.01, 9.199, 20.869], [2.172, 3.952, 21.353], [2.173, 0.452, 21.355], [4.084, 3.529, 13.485], [5.832, 7.507, 15.396], [3.223, 7.353, 17.515], [3.262, 9.384, 17.802], [4.148, 5.649, 17.318], [2.88, 8.425, 14.405], [9.899, 2.868, 11.328], [6.05, 4.809, 15.026], [9.502, 2.184, 17.223], [6.574, 5.735, 12.107], [3.306, 6.806, 13.201], [6.676, 1.001, 13.134], [4.718, 10.464, 15.242], [9.911, 1.353, 15.151], [3.863, 2.694, 15.975], [3.96, 9.766, 13.125], [9.14, 4.985, 14.083]]}, "structure_after_r2SCAN": {"cell_angstrom": [10.5, 10.5, 28.0], "elements": "Si O O O O O O Si O Si O O Si O Si Si O O O O O O O Si O Si Si Si O Si O O Si O Si O O O Si Si O O O O O O Si Si O O O O O O Si Si O O O O O Si Si O O O O Si O Si O Si Hf O O Hf O O Hf Hf Hf O O Hf O O Hf O O O O O O Hf Hf O O Hf O O O O O O O O Hf O O Hf O O Hf Hf O O Hf O O O O O O Hf O Hf O O O Hf O O O Hf Hf Hf Hf O O O O O Hf Hf La O Mg O O O O O O Mg Mg Mg O La O Mg Mg", "tags": "11101010101011101001100101010110001111101001011000011100110100110100000121111222111222112121221211121112111222122122121122212111121221212121222211111111111111111", "positions_angstrom": [[8.347, 3.376, 11.428], [3.731, 10.002, 9.813], [0.22, 3.889, 14.365], [4.388, 4.452, 5.997], [1.047, 8.404, 16.344], [7.135, 4.186, 5.93], [1.481, 0.367, 15.191], [8.097, 5.47, 6.306], [7.822, 2.064, 12.125], [2.338, 1.19, 5.742], [5.919, 1.207, 9.729], [5.652, 2.505, 7.375], [5.61, 7.48, 9.564], [6.725, 6.277, 9.973], [0.994, 5.236, 14.835], [0.326, 8.301, 8.366], [9.108, 0.89, 9.634], [5.387, 7.601, 7.975], [7.51, 8.94, 6.908], [5.702, 2.802, 13.801], [7.066, 7.418, 12.461], [2.685, 3.723, 7.709], [7.8, 0.941, 7.499], [10.355, 1.716, 10.319], [9.202, 10.196, 5.353], [6.426, 3.606, 14.962], [0.176, 9.542, 5.684], [3.037, 8.574, 10.202], [9.549, 5.746, 5.605], [4.359, 0.927, 10.257], [5.946, 9.72, 12.843], [5.148, 8.707, 5.713], [6.307, 1.23, 8.146], [0.181, 9.492, 7.298], [1.256, 9.255, 14.905], [7.971, 6.677, 14.809], [9.705, 8.679, 9.515], [6.236, 8.767, 10.316], [7.331, 5.044, 9.038], [5.132, 10.328, 5.969], [8.088, 4.73, 12.257], [1.743, 5.409, 5.769], [5.978, 4.854, 8.211], [4.063, 7.302, 9.974], [0.517, 6.892, 7.576], [3.46, 2.057, 9.505], [6.454, 6.476, 15.327], [0.481, 6.482, 6.002], [0.49, 7.967, 5.217], [2.345, 2.781, 5.284], [3.814, 0.568, 5.424], [8.332, 9.626, 11.571], [1.723, 8.4, 9.25], [-0.289, 9.188, 14.415], [2.765, 4.144, 6.139], [6.256, 7.944, 6.644], [7.732, 3.778, 9.934], [4.307, 1.146, 11.869], [8.501, 5.274, 7.881], [0.278, 0.31, 11.144], [6.557, 0.323, 5.306], [7.849, 10.387, 6.237], [6.914, 8.828, 11.827], [2.899, 8.564, 11.799], [1.267, 0.123, 5.112], [0.919, 2.372, 9.318], [5.297, 0.058, 7.595], [2.272, 2.344, 8.455], [1.971, 1.234, 7.325], [5.749, 4.013, 6.82], [7.004, 6.656, 6.026], [9.441, 9.996, 10.472], [9.678, 2.478, 22.091], [4.479, 4.085, 18.51], [7.025, 4.182, 18.842], [9.476, 7.73, 15.791], [9.388, 5.885, 16.915], [3.28, 4.227, 22.518], [1.838, 7.726, 20.996], [4.429, 5.975, 22.084], [0.319, 5.811, 18.377], [4.259, 1.283, 17.982], [4.326, 7.776, 18.624], [9.677, 5.977, 22.1], [5.678, 5.976, 20.499], [5.72, 0.725, 22.466], [0.103, 2.164, 18.357], [9.676, 10.743, 18.145], [8.529, 7.728, 22.527], [7.998, 9.07, 16.102], [8.532, 0.734, 22.526], [1.521, 0.707, 18.981], [8.53, 4.226, 22.522], [4.427, 9.473, 22.09], [0.782, 9.423, 18.305], [0.428, 9.471, 20.515], [8.045, 3.83, 14.967], [8.284, 4.232, 17.194], [2.38, 5.467, 14.042], [0.472, 4.229, 22.464], [6.993, 7.849, 18.916], [4.422, 5.513, 12.289], [1.751, 4.428, 18.866], [2.956, 9.474, 20.702], [1.345, 5.34, 16.471], [5.903, 9.715, 17.145], [2.934, 4.152, 17.18], [8.208, 2.478, 20.702], [0.472, 0.727, 22.464], [7.094, 7.728, 20.993], [7.387, 0.731, 14.586], [3.28, 7.725, 22.517], [9.679, 9.477, 22.102], [5.349, 6.054, 18.381], [8.207, 9.48, 20.715], [2.952, 5.976, 20.701], [7.913, 9.444, 18.088], [0.435, 2.476, 20.509], [6.672, 5.94, 16.87], [6.892, 0.738, 18.902], [0.426, 5.98, 20.513], [2.959, 2.474, 20.708], [5.721, 4.232, 22.465], [5.78, 2.498, 18.409], [3.281, 0.724, 22.521], [4.638, 9.715, 18.605], [9.72, 4.098, 18.66], [1.562, 7.55, 18.823], [6.324, 3.096, 16.523], [7.095, 0.728, 20.998], [-0.012, 6.444, 14.457], [8.206, 5.979, 20.712], [5.72, 7.722, 22.46], [6.196, 9.724, 15.126], [7.092, 4.229, 20.993], [3.086, 1.078, 16.259], [4.427, 2.476, 22.097], [9.597, 8.195, 17.956], [5.681, 2.482, 20.514], [1.6, 2.418, 17.081], [0.471, 7.728, 22.474], [5.681, 9.472, 20.508], [1.842, 4.225, 20.992], [1.844, 0.724, 20.994], [3.651, 3.694, 13.168], [5.54, 7.76, 15.069], [2.891, 7.641, 17.143], [2.916, 9.676, 17.446], [3.865, 5.948, 16.951], [2.573, 8.627, 14.239], [9.948, 3.017, 11.202], [5.824, 5.122, 14.627], [9.213, 2.448, 16.839], [6.36, 5.736, 12.112], [3.177, 7.002, 13.07], [6.302, 1.221, 12.862], [4.401, 10.724, 14.912], [9.45, 1.641, 14.657], [3.541, 2.985, 15.606], [3.765, 9.923, 13.054], [9.009, 5.223, 13.881]]}, "run_times": ["melt and quench of 2 cells with the learned potential PET-MAD, 64 runs (161 atoms): 1,964 to 5,217 s each on 4 vCPUs (AMD EPYC, Intel Xeon).", "r²SCAN relaxation, 127 runs (161 atoms): 102 to 968 s each on 16 vCPUs (AMD EPYC, Intel Xeon).", "HSE06 single point, 4 runs (161 atoms): 380 to 702 s each on 16 vCPUs (AMD EPYC, Intel Xeon)."]}